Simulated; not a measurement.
{"formula": "ZrSiS", "space_group": "P4/nmm", "property": "the elastic constants, and the bulk, shear and Young's moduli", "method": {"name": "small strains, starting from the crystal as relaxed in r²SCAN", "program": "VASP 6.6.1", "run_in": "r²SCAN", "as_run": ["VASP strained the relaxed crystal, in r²SCAN."], "in_general": "The cell is strained slightly along each independent direction, its atoms are relaxed, and the elastic constants are read from the stresses, in the ground state's own method and magnetic order. The moduli are Hill's means for a dense polycrystal at 0 K. They say how a perfect crystal gives at first, and nothing of when it yields or breaks. Our DFT code, VASP or ABINIT gives the forces and stresses, and our own scripts fit the constants to them. Outside our DFT code they also relax the atoms, and they correct VASP's stress for its cutoff."}, "notes": ["VASP strained the relaxed crystal, in r²SCAN."], "values": {"bulk_modulus_in_GPa": 134, "shear_modulus_in_GPa": 95, "Young's_modulus_in_GPa": 230}, "structure": {"origin_choice": 2, "cell": {"a": 3.553, "c": 8.129}, "sites": [["Zr", "2c", 0.25, 0.25, 0.2687], ["Si", "2a", 0.75, 0.25, 0], ["S", "2c", 0.25, 0.25, 0.6228]], "relaxed_in": "r²SCAN", "starting_structure": "a measured one from the Crystallography Open Database"}, "notes_on_the_results": {"notes": ["Elastic constants in GPa (atoms relaxed under strains of about 2%, x along a and y in the plane of a and b): C₁₁ = 273, C₁₂ = 70.9, C₁₃ = 80.4, C₃₃ = 202, C₄₄ = 90.8, C₆₆ = 129.", "A polycrystal, by Hill's mean: bulk modulus 134 GPa, shear modulus 94.6 GPa, Young's modulus 230 GPa, Poisson's ratio 0.21."]}, "run_times": {"this_calculation": ["The learned potential PET-OMat, finite-difference Hessian to precondition DFT's relaxation, 4 runs (6 atoms): 9 to 10 s each on 4 vCPUs (AMD EPYC), summing to 39 s.", "VASP, r²SCAN relaxation in a fixed cell for the elastic constants, 2 runs (6 atoms, 3,249 k-points, 3 steps): 12 to 14 min each on 32 vCPUs.", "VASP, r²SCAN relaxation in a fixed cell for the elastic constants, 2 runs (6 atoms, 3,249 k-points, 3 steps): 13 to 14 min each on 16 vCPUs (AMD EPYC).", "Together these used 21 vCPU-hours."]}}